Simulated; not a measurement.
{"material": "amorphous Al₇₄B₂₆ oxynitride with 22% N", "family": "silicate glasses and oxynitrides", "design": {"base": "Al", "second": "B", "second_percent": 26, "third": null, "third_percent": 0, "fourth": null, "fourth_percent": 0, "nitrogen": 22}, "nominal_atomic_percent": {"Al": 31.47, "B": 11.06, "N": 12.64, "O": 44.83}, "method": "One cell of this glass, which learned potentials quenched from the melt and DFT then relaxed. One cell's values scatter about the glass's. Springs kept the hot anions from pairing. So fast a quench leaves more disorder than a real glass has, and the composition may really crystallise or unmix. VASP then calculated the cells in r²SCAN+rVV10 at one k-point, without spin. A cell counts as relaxed if no force is over 0.15 eV/Å. A learned potential proposes how the ions follow a strain or a field, and directions in which it slides are pinned. That can leave one cell's modulus a fifth too high. The moduli are Voigt's averages, an upper bound. Neighbours are counted within 1.32 times the cation's usual distance to its three nearest anions, and their means are over the cations. The mean bond length averages each kind of bond's median. The formation energy is from the elements' crystals and molecules, whose runs had their own cutoff and k-meshes, with no correction. The electrons' responses are plain r²SCAN's. The spectrum is of independent electrons on a finer mesh, with the empty bands raised by HSE06's shift. Tauc's line is fitted where α is 30,000 to 200,000 per cm, and no gap is given where it ends well below the cells' lowest transitions. The index is at 633 nm, from ε∞ in a finite field, with that spectrum's dispersion.", "check_against_measurements": {"summary": "Against measurements on dense films and bulk glasses of oxides and oxynitrides, this method's mean error, and its root-mean-square error in a change, were: density 1% low and 5% (45 cases); Young's modulus 18% low and 21% (29 cases); index 1% high and 3% (34 cases); dielectric constant κ 3% low and 37% (76 cases); Tauc gap 13% low and 23% (31 cases, and 1 with no value). Over amorphous materials of all sorts, they were 1% high and 2% for 50 bond lengths, and 1% high and 13% for 53 coordination numbers. No formation energy or thermal conductivity was compared.", "properties": {"density": {"bar": "met", "least_change_taken_as_resolved": "12%"}, "Young's modulus": {"bar": "missed, with an error in a change of 21% (23% among films), against a bar of 11% and 64% for predicting no change", "least_change_taken_as_resolved": "26%"}, "refractive index": {"bar": "missed, with an error in a change of 4.1% among films, against a bar of 3.5% and 19% for predicting no change", "least_change_taken_as_resolved": "7%"}, "dielectric constant κ": {"bar": "missed, with an error in a change of 37% (45% among films), against a bar of 15% and 90% for predicting no change", "least_change_taken_as_resolved": "57%"}, "Tauc gap": {"bar": "missed, with an error in a change of 23%, against a bar of 9% and 39% for predicting no change", "least_change_taken_as_resolved": "26%"}, "mean bond length": {"bar": "missed, with an error in a change of 2.7% among films, against a bar of 2% and 22% for predicting no change", "least_change_taken_as_resolved": "4%"}, "mean coordination number": {"bar": "missed, with an error in a change of 13% (15% among films), against a bar of 10% and 69% for predicting no change", "least_change_taken_as_resolved": "17%"}}}, "caution": "Some of these results are doubtful; see the notes after them.", "atoms_in_the_cell": {"Al": 32, "B": 11, "N": 13, "O": 45}, "density_g_per_cm3": 3.011, "youngs_modulus_gpa": 175.866, "mean_coordination": 4.163, "mean_bond_length_angstrom": 1.756, "formation_energy_ev_per_atom": -2.622, "bulk_modulus_gpa": 132.31, "shear_modulus_gpa": 68.78, "failures": [], "structure_from_the_learned_potential": {"cubic_cell_side_angstrom": 10.131, "positions_angstrom": {"Al": [[9.885, 9.807, 9.515], [5.42, 10.003, 9.858], [1.369, 1.467, 3.368], [10.054, 6.473, 9.499], [4.919, 8.378, 7.418], [9.69, 9.058, 3.578], [2.364, 1.015, 0.448], [8.231, 4.715, 4.661], [8.413, 7.484, 1.1], [8.204, 1.597, 8.144], [2.021, 8.877, 6.688], [3.478, 3.459, 2.28], [6.473, 2.992, 2.825], [8.82, 1.899, 3.658], [5.649, 5.109, 0.726], [9.337, 4.264, 7.783], [4.338, 8.401, 4.34], [4.363, 1.049, 4.002], [3.037, 6.09, 2.23], [5.297, 7.804, 1.263], [5.725, 5.765, 3.54], [7.0, 6.544, 8.698], [5.469, 1.336, 7.161], [7.122, 10.052, 2.557], [1.61, 7.022, 4.473], [0.203, 4.746, 1.868], [1.36, 1.573, 7.928], [7.034, 9.821, 5.385], [0.565, 4.106, 4.88], [2.641, 8.594, 9.582], [3.639, 3.905, 7.426], [5.077, 2.411, 9.827]], "B": [[4.988, 5.822, 6.657], [3.354, 5.033, 4.791], [8.112, 8.934, 7.663], [9.671, 8.091, 6.008], [2.838, 1.539, 5.894], [2.324, 9.029, 2.593], [6.416, 3.752, 8.341], [7.683, 1.44, 0.569], [9.737, 2.036, 1.036], [0.876, 3.554, 9.746], [2.023, 5.59, 8.95]], "N": [[2.272, 7.562, 2.834], [10.072, 3.36, 0.684], [7.428, 1.678, 1.992], [1.492, 0.054, 9.136], [4.22, 4.949, 5.997], [10.033, 7.713, 4.717], [9.045, 1.148, 0.121], [0.769, 4.796, 8.934], [1.941, 5.233, 4.931], [5.583, 6.63, 7.506], [6.702, 1.46, 9.65], [5.187, 3.0, 8.04], [4.005, 5.037, 3.496]], "O": [[5.37, 7.495, 3.131], [2.009, 4.703, 1.844], [7.651, 3.415, 7.873], [4.418, 8.482, 9.997], [7.243, 8.33, 8.459], [9.389, 4.55, 6.023], [1.167, 9.788, 3.291], [4.826, 2.487, 3.112], [7.11, 1.033, 6.593], [8.516, 0.183, 4.228], [9.984, 1.546, 2.31], [6.921, 5.772, 4.758], [7.605, 3.084, 4.218], [9.635, 4.706, 3.489], [5.488, 8.757, 5.723], [5.229, 10.005, 8.082], [1.847, 2.59, 9.469], [2.697, 1.814, 4.492], [6.163, 9.381, 1.255], [9.457, 8.164, 9.955], [3.187, 8.382, 7.851], [4.378, 6.258, 1.084], [8.663, 5.928, 8.433], [0.425, 8.159, 7.051], [3.621, 9.674, 3.32], [6.503, 4.707, 2.252], [4.591, 3.649, 0.809], [4.299, 1.195, 5.864], [1.921, 0.505, 6.426], [1.746, 6.887, 9.491], [2.536, 2.63, 6.87], [6.802, 6.851, 0.511], [0.243, 2.388, 4.516], [3.203, 5.105, 8.613], [2.402, 2.011, 1.987], [9.852, 2.387, 7.776], [8.288, 8.561, 6.295], [2.866, 8.012, 5.362], [6.378, 4.786, 9.265], [8.858, 10.011, 8.052], [4.089, 1.054, 0.048], [2.334, 9.422, 1.203], [9.533, 6.111, 1.103], [8.414, 8.693, 2.364], [6.051, 0.227, 3.95]]}}, "structure_relaxed_by_dft": {"cubic_cell_side_angstrom": 10.129, "positions_angstrom": {"Al": [[9.895, 9.808, 9.512], [5.421, 10.012, 9.862], [1.36, 1.472, 3.37], [10.055, 6.478, 9.494], [4.936, 8.371, 7.443], [9.688, 9.04, 3.585], [2.364, 1.022, 0.444], [8.227, 4.716, 4.663], [8.417, 7.485, 1.103], [8.207, 1.601, 8.152], [2.034, 8.856, 6.675], [3.474, 3.456, 2.273], [6.472, 2.992, 2.818], [8.814, 1.895, 3.679], [5.65, 5.115, 0.72], [9.334, 4.269, 7.78], [4.371, 8.423, 4.356], [4.358, 1.046, 3.993], [3.027, 6.09, 2.217], [5.3, 7.807, 1.26], [5.725, 5.766, 3.528], [7.003, 6.543, 8.695], [5.47, 1.33, 7.156], [7.126, 10.049, 2.563], [1.604, 7.013, 4.46], [0.201, 4.746, 1.868], [1.36, 1.572, 7.921], [7.042, 9.814, 5.386], [0.562, 4.101, 4.89], [2.641, 8.593, 9.573], [3.639, 3.91, 7.433], [5.079, 2.418, 9.83]], "B": [[4.99, 5.82, 6.646], [3.356, 5.025, 4.778], [8.101, 8.938, 7.667], [9.67, 8.085, 6.014], [2.842, 1.536, 5.89], [2.301, 9.012, 2.578], [6.419, 3.753, 8.337], [7.685, 1.429, 0.573], [9.729, 2.053, 1.042], [0.865, 3.555, 9.737], [2.029, 5.591, 8.95]], "N": [[2.216, 7.552, 2.8], [10.049, 3.373, 0.666], [7.436, 1.679, 1.997], [1.502, 0.058, 9.124], [4.219, 4.94, 5.992], [10.027, 7.696, 4.725], [9.056, 1.148, 0.131], [0.773, 4.803, 8.928], [1.943, 5.224, 4.921], [5.58, 6.61, 7.515], [6.704, 1.461, 9.649], [5.194, 3.001, 8.032], [4.009, 5.034, 3.483]], "O": [[5.358, 7.498, 3.13], [2.007, 4.696, 1.83], [7.66, 3.414, 7.878], [4.416, 8.489, 9.997], [7.212, 8.338, 8.452], [9.382, 4.561, 6.023], [1.15, 9.794, 3.284], [4.827, 2.482, 3.107], [7.112, 1.025, 6.604], [8.513, 0.175, 4.236], [9.979, 1.599, 2.329], [6.913, 5.775, 4.753], [7.593, 3.083, 4.222], [9.629, 4.691, 3.49], [5.503, 8.752, 5.746], [5.21, 10.013, 8.089], [1.839, 2.584, 9.472], [2.695, 1.819, 4.486], [6.172, 9.384, 1.253], [9.451, 8.167, 9.951], [3.197, 8.363, 7.843], [4.381, 6.264, 1.085], [8.665, 5.937, 8.429], [0.434, 8.158, 7.055], [3.62, 9.665, 3.322], [6.505, 4.706, 2.244], [4.591, 3.655, 0.81], [4.305, 1.196, 5.855], [1.937, 0.492, 6.426], [1.746, 6.895, 9.489], [2.543, 2.627, 6.875], [6.806, 6.855, 0.509], [0.24, 2.375, 4.546], [3.211, 5.098, 8.627], [2.401, 2.007, 1.988], [9.855, 2.392, 7.774], [8.287, 8.564, 6.299], [2.875, 8.0, 5.332], [6.384, 4.789, 9.268], [8.852, 10.011, 8.065], [4.088, 1.063, 0.054], [2.323, 9.425, 1.192], [9.533, 6.112, 1.099], [8.412, 8.688, 2.371], [6.042, 0.206, 3.951]]}}, "notes_on_the_results": {"known_limit": "Over the 6 cells of amorphous Al₇₄B₂₆ oxynitride with 22% N, 5 of the 66 B atoms have only two neighbours. The learned potential's fast quench often leaves such atoms, so boron's coordination here, and the properties that depend on it, needn't be a real glass's."}, "run_times": ["melt and quench on the learned potential PET-MAD-S 1.6 (with VASP's single points, to correct its pressure), 6 runs (99 to 101 atoms): 5,616 to 7,744 s each on 4 vCPUs (AMD EPYC).", "r²SCAN+rVV10 relaxation in VASP, 6 runs (99 to 101 atoms): 137 to 426 s each on 16 vCPUs (AMD EPYC, Intel Xeon).", "r²SCAN response to a field in VASP, 4 runs (99 to 101 atoms): 534 to 1,086 s each on 16 vCPUs (AMD EPYC).", "r²SCAN+rVV10 force constants in VASP, 4 runs (99 to 101 atoms): 361 to 760 s each on 16 vCPUs (AMD EPYC, Intel Xeon).", "r²SCAN+rVV10 elastic constants in VASP, 6 runs (99 to 101 atoms): 496 to 1,030 s each on 16 vCPUs (AMD EPYC, Intel Xeon).", "HSE06 levels in VASP, 4 runs (99 to 101 atoms): 121 to 176 s each on 16 vCPUs (AMD EPYC).", "r²SCAN optical spectrum in VASP, 4 runs (99 to 101 atoms): 288 to 1,043 s each on 16 vCPUs (AMD EPYC, Intel Xeon)."]}